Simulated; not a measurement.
{"molecule": "FeCp(SiH3)(CO)2", "what": "The cross section and rate for the ionisation of dicarbonyl(cyclopentadienyl)(silyl)iron by electrons, with its polarisability, in the gas", "formula": "C7H8FeO2Si", "ligands": {"Cp": "cyclopentadienyl", "SiH3": "silyl", "CO": "carbonyl"}, "about": "Each species is calculated as one molecule in vacuum, in its lowest form found. Molecules are chosen to fill series, and some have never been made.", "series": ["The ions of FeCp(CO)2X, in the gas"], "method": {"structure": "The lowest form found of the neutral, a singlet, from starts that the learned potential OrbMol-v2 proposed. It was relaxed in ωB97X-D3(BJ), in PySCF.", "cross_section": "The binary-encounter-Bethe (BEB) model of Kim and Rudd (Phys. Rev. A 50, 3954), a formula with no fitted constant, on the binding and kinetic energies of Hartree–Fock orbitals from PySCF 2.15.1. Those are in def2-TZVP. The level with the largest share (39%) of the orbital that ωB97X-D3(BJ)'s ion lacks is moved to ωB97M-V's vertical ionisation energy, as is any that lies above that, and the others keep Hartree–Fock's energies, which are often too deep. The rates depend strongly on those levels, so they're rougher than the peak. It's the total over all the ions that a collision gives, but leaves out excitation followed by autoionisation. Orbitals of like energies are listed together. Atoms beyond Ne have that basis uncontracted, and SBKJC core potentials, after Huo and Kim (Chem. Phys. Lett. 319, 576). Ionisation from those cores is left out.", "on_G₀W₀'s_levels": "The same sum, on ωB97X-D3(BJ)'s orbitals in that basis, with their binding energies from PySCF's G₀W₀ (density-fitted, by analytic continuation), and with no level moved. Each estimates a band of the photoelectron spectrum, without spin–orbit coupling, though beyond about 20 eV a real band often breaks up into satellites. Levels that DFT puts deeper than 40 eV only keep DFT's energies, and are marked so. A level's make-up is Löwdin's, in the free atoms' orbitals.", "dipole_and_polarisability": "ωB97M-V without its VV10 term, in PySCF, with all electrons in x2c-TZVPPall and diffuse functions. The polarisability is the electronic part alone, from the dipole in small static fields."}, "checks_against_measurements": ["On 1 measured peak cross section of a transition metal's compound, BEB on Hartree–Fock's levels is off by 0.30 Å² (2.0%), but that is too few to judge. BEB on G₀W₀'s levels is off by 9.7%.", "The rates, and the cross sections away from the peak, aren't checked.", "On 23 measured first photoelectron bands of transition metals' compounds (mostly closed shells), G₀W₀ is off by a mean of 0.25 eV (2.6%) and at most 0.7 eV, which passes the limit of 5% that was set beforehand. Their deeper levels aren't checked.", "On 16 measured polarisabilities (of hydrides, halides, three metallocenes and OsO4), ωB97M-V is off by a mean of 0.31 Å³ (3.6%), which passes the limit of 6% that was set beforehand, as do its trends. It had no case like this one, so this counts as unchecked."], "vertical_ionisation_energy_eV": {"ωB97M-V": 7.97, "PBE0-D3(BJ)": 7.95, "r²SCAN-D4": 8.12, "B2GP-PLYP-D3(BJ)": 8.66}, "Hartree–Fock_orbitals_[binding_eV,kinetic_eV,electrons]": [[9.2, 42.8, 2], [9.9, 43.5, 4], [12.2, 42.8, 4], [12.7, 123.0, 2, "moved to the ionisation energy"], [13.2, 124.8, 2], [14.1, 145.8, 2], [15.0, 41.3, 6], [15.9, 37.6, 4], [17.0, 57.4, 2], [17.5, 45.9, 2], [17.7, 55.1, 6], [18.3, 36.1, 2], [19.6, 39.3, 2], [20.2, 32.2, 2], [20.9, 36.7, 4], [22.0, 70.8, 2], [22.7, 60.1, 2], [27.0, 41.7, 4], [32.8, 38.6, 2], [41.1, 77.3, 4], [74.6, 103.9, 6], [115.0, 56.4, 2], [307.4, 436.0, 14], [562.2, 794.4, 4]], "BEB_cross_section_Å²": {"8 eV": 0.00191, "10 eV": 0.285, "12 eV": 1.18, "15 eV": 2.86, "20 eV": 6.56, "30 eV": 13.3, "50 eV": 19.6, "70 eV": 21.5, "100 eV": 21.6, "200 eV": 18.1, "500 eV": 11.1, "1000 eV": 6.9}, "its_peak": {"eV": 86, "Å²": 21.8}, "BEB_rate_coefficient_for_Maxwellian_electrons_m³_per_s": {"kT = 2 eV": {"value": 6.1e-16, "with_the_methods'_highest_and_lowest_ionisation_energies": [5.4e-16, 6.1e-16]}, "kT = 3 eV": {"value": 4.3e-15, "with_the_methods'_highest_and_lowest_ionisation_energies": [4e-15, 4.3e-15]}, "kT = 5 eV": {"value": 2.6e-14, "with_the_methods'_highest_and_lowest_ionisation_energies": [2.5e-14, 2.6e-14]}, "kT = 10 eV": {"value": 1.4e-13, "with_the_methods'_highest_and_lowest_ionisation_energies": [1.3e-13, 1.4e-13]}}, "on_G₀W₀'s_levels": {"G₀W₀_levels_[binding_eV,kinetic_eV,electrons,make-up]": [[8.4, 79.6, 2, "33% C 2p, 31% Fe 3d"], [8.4, 122.5, 2, "62% Fe 3d, 20% C 2p"], [8.9, 105.6, 2, "58% Fe 3d, 22% Si 3p"], [9.2, 122.0, 2, "61% Fe 3d"], [10.0, 68.0, 2, "66% C 2p, 27% Fe 3d"], [10.0, 87.4, 2, "43% C 2p, 40% Fe 3d"], [11.7, 32.9, 2, "41% H 1s, 30% Si 3p"], [11.8, 23.8, 2, "51% H 1s, 35% Si 3p"], [13.7, 38.1, 6, "75% C 2p"], [14.3, 42.0, 2, "60% C 2p, 20% H 1s"], [14.7, 36.8, 2, "67% C 2p, 26% H 1s"], [14.9, 61.2, 2, "40% O 2p, 29% C 2p"], [15.4, 56.3, 4, "55% O 2p, 30% C 2p"], [15.5, 50.1, 4, "54% O 2p, 32% C 2p"], [15.9, 49.2, 2, "34% O 2p, 31% C 2p"], [17.3, 29.3, 2, "32% Si 3s, 26% H 1s"], [18.3, 29.6, 2, "53% C 2p, 28% H 1s"], [18.5, 69.8, 2, "48% O 2p, 21% C 2s"], [18.7, 37.7, 4, "46% C 2p, 24% C 2s"], [19.0, 51.5, 2, "27% C 2s, 24% O 2p"], [23.3, 42.9, 4, "55% C 2s, 30% C 2p"], [27.8, 39.4, 2, "61% C 2s, 26% C 2p"], [34.3, 78.4, 4, "57% O 2s"], [63.6, 103.4, 6, "98% Fe 3p", "DFT's"], [99.0, 56.1, 2, "94% Fe 3s", "DFT's"], [281.3, 435.4, 14, "99% C 1s", "DFT's"], [525.0, 793.7, 4, "100% O 1s", "DFT's"]], "BEB_cross_section_Å²": {"10 eV": 0.41, "12 eV": 1.38, "15 eV": 3.5, "20 eV": 8.42, "30 eV": 16.3, "50 eV": 23.2, "70 eV": 25.1, "100 eV": 25.1, "200 eV": 20.9, "500 eV": 12.8, "1000 eV": 7.9}, "its_peak": {"eV": 83, "Å²": 25.3}, "BEB_rate_coefficient_for_Maxwellian_electrons_m³_per_s": {"kT = 2 eV": 7.4e-16, "kT = 3 eV": 5.3e-15, "kT = 5 eV": 3.2e-14, "kT = 10 eV": 1.7e-13}, "agreement": "Its first level, at 8.39 eV, is 5% above ωB97M-V's vertical ionisation energy. Its peak is 16% above that on Hartree–Fock's levels, and its rate at kT = 3 eV is 24% above theirs."}, "in_ωB97M-V": {"dipole_moment_D": 3.65, "mean_polarisability_Å³": 19.8}, "atoms_in_ωB97X-D3(BJ)_Å": "Fe 0.000 0.000 0.000; C 1.783 -0.875 0.608; C 1.608 0.375 1.290; C 0.405 0.305 2.033; C -0.175 -0.990 1.818; C 0.688 -1.719 0.950; H 2.609 -1.136 -0.053; H 2.272 1.236 1.225; H -0.021 1.101 2.642; H -1.109 -1.355 2.244; H 0.540 -2.745 0.613; Si -0.840 -1.466 -1.507; H -1.578 -0.843 -2.646; H 0.234 -2.301 -2.124; H -1.796 -2.426 -0.876; C 0.603 0.876 -1.402; O 1.026 1.431 -2.311; C -1.597 0.738 -0.046; O -2.646 1.198 -0.049", "run_times": ["ωB97X-D3(BJ) relaxations of a neutral species, with its vibrations, and its single points in four functionals and with spin–orbit coupling, and its ions at that structure, its Hartree–Fock orbitals and its dipole in small fields, in PySCF (19 atoms): 1,347 s on 16 vCPUs (Intel Xeon).", "ωB97X-D3(BJ) single points of a neutral and its cation, with the neutral's Hartree–Fock orbitals and G0W0 levels, in PySCF (19 atoms): 243 s on 16 vCPUs (Intel Xeon)."]}